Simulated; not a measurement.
{"formula": "ZnSnP2O7", "space_group": "P-1", "property": "infrared spectrum", "method": {"name": "r²SCAN, from the harmonic vibrations at Γ and the Born charges", "program": "dft", "known_error": "In our tests of r²SCAN on 200 measured infrared and Raman lines of 41 crystals, half of the frequencies were within 1.6% and nine in ten within 7%, soft ones worst, but no intensity was compared with a measurement."}, "notes": ["By symmetry, the optical modes are 33Ag, seen in Raman spectra alone; and 30Au, seen in infrared spectra alone.", "Only a few kinds of bond are examined in naming a mode's motion, so it may also stretch others.", "The lines are at their harmonic, transverse frequencies. Stability away from Γ wasn't calculated. Intensities are areas, averaged over directions and for a mole of the formula as it's written. A relative one has the largest as 100, and is null where symmetry forbids the line. Only the main shares of the kinetic energy are given.", "The values leave out spin–orbit coupling.", "The remaining notes are on the crystal's structure and ground state.", "The gap in r²SCAN is typically 20 to 30% too narrow, by our tests."], "caution": "Some of these results are doubtful; see the notes after them.", "values": {"infrared_active_lines": 30, "strongest_line_cm-1": 902, "its_intensity_km_per_mol": 1656, "total_intensity_km_per_mol": 8723, "highest_polar_longitudinal_frequency_cm-1": 1229, "lines": [{"frequency_cm-1": 51, "symmetry": "Au", "relative_intensity": 0, "raman_active": false, "kinetic_energy": "Sn 40%, O 34%, Zn 18%"}, {"frequency_cm-1": 55, "symmetry": "Ag", "relative_intensity": null, "raman_active": true, "kinetic_energy": "Sn 60%, O 28%"}, {"frequency_cm-1": 74, "symmetry": "Ag", "relative_intensity": null, "raman_active": true, "kinetic_energy": "O 40%, Sn 28%, Zn 21%"}, {"frequency_cm-1": 77, "symmetry": "Au", "relative_intensity": 1, "raman_active": false, "kinetic_energy": "O 39%, Sn 34%, Zn 19%"}, {"frequency_cm-1": 86, "symmetry": "Ag", "relative_intensity": null, "raman_active": true, "kinetic_energy": "Sn 39%, Zn 29%, O 22%"}, {"frequency_cm-1": 94, "symmetry": "Ag", "relative_intensity": null, "raman_active": true, "kinetic_energy": "Zn 66%, O 20%"}, {"frequency_cm-1": 96, "symmetry": "Au", "relative_intensity": 0, "raman_active": false, "kinetic_energy": "Sn 38%, Zn 30%, O 27%"}, {"frequency_cm-1": 100, "symmetry": "Ag", "relative_intensity": null, "raman_active": true, "kinetic_energy": "Sn 47%, O 37%"}, {"frequency_cm-1": 116, "symmetry": "Ag", "relative_intensity": null, "raman_active": true, "kinetic_energy": "O 44%, Zn 25%, Sn 25%"}, {"frequency_cm-1": 138, "symmetry": "Ag", "relative_intensity": null, "raman_active": true, "kinetic_energy": "O 58%, P 22%, Zn 19%"}, {"frequency_cm-1": 138, "symmetry": "Au", "relative_intensity": 5, "raman_active": false, "kinetic_energy": "O 69%, P 16%", "motion": "turns P₂O₇ groups"}, {"frequency_cm-1": 141, "symmetry": "Ag", "relative_intensity": null, "raman_active": true, "kinetic_energy": "O 49%, Sn 34%"}, {"frequency_cm-1": 142, "symmetry": "Au", "relative_intensity": 3, "raman_active": false, "kinetic_energy": "O 62%, Zn 23%"}, {"frequency_cm-1": 168, "symmetry": "Au", "relative_intensity": 4, "raman_active": false, "kinetic_energy": "O 50%, Zn 37%"}, {"frequency_cm-1": 171, "symmetry": "Ag", "relative_intensity": null, "raman_active": true, "kinetic_energy": "O 51%, Sn 28%, P 17%"}, {"frequency_cm-1": 187, "symmetry": "Au", "relative_intensity": 13, "raman_active": false, "kinetic_energy": "O 52%, Sn 25%"}, {"frequency_cm-1": 189, "symmetry": "Ag", "relative_intensity": null, "raman_active": true, "kinetic_energy": "O 59%, Zn 28%"}, {"frequency_cm-1": 203, "symmetry": "Au", "relative_intensity": 8, "raman_active": false, "kinetic_energy": "O 70%, Sn 17%"}, {"frequency_cm-1": 217, "symmetry": "Ag", "relative_intensity": null, "raman_active": true, "kinetic_energy": "O 79%"}, {"frequency_cm-1": 219, "symmetry": "Au", "relative_intensity": 5, "raman_active": false, "kinetic_energy": "O 73%", "motion": "bends P₂O₇ groups"}, {"frequency_cm-1": 224, "symmetry": "Au", "relative_intensity": 7, "raman_active": false, "kinetic_energy": "O 77%, Sn 15%"}, {"frequency_cm-1": 233, "symmetry": "Ag", "relative_intensity": null, "raman_active": true, "kinetic_energy": "O 79%"}, {"frequency_cm-1": 243, "symmetry": "Ag", "relative_intensity": null, "raman_active": true, "kinetic_energy": "O 57%, Zn 23%"}, {"frequency_cm-1": 256, "symmetry": "Au", "relative_intensity": 11, "raman_active": false, "kinetic_energy": "O 60%, Zn 24%"}, {"frequency_cm-1": 270, "symmetry": "Ag", "relative_intensity": null, "raman_active": true, "kinetic_energy": "O 81%", "motion": "bends P₂O₇ groups"}, {"frequency_cm-1": 289, "symmetry": "Au", "relative_intensity": 5, "raman_active": false, "kinetic_energy": "O 74%", "motion": "bends P₂O₇ groups"}, {"frequency_cm-1": 299, "symmetry": "Ag", "relative_intensity": null, "raman_active": true, "kinetic_energy": "O 64%, Zn 23%"}, {"frequency_cm-1": 335, "symmetry": "Au", "relative_intensity": 2, "raman_active": false, "kinetic_energy": "O 83%", "motion": "bends P₂O₇ groups"}, {"frequency_cm-1": 343, "symmetry": "Ag", "relative_intensity": null, "raman_active": true, "kinetic_energy": "O 92%", "motion": "bends P₂O₇ groups"}, {"frequency_cm-1": 376, "symmetry": "Ag", "relative_intensity": null, "raman_active": true, "kinetic_energy": "O 81%", "motion": "bends P₂O₇ groups"}, {"frequency_cm-1": 378, "symmetry": "Au", "relative_intensity": 1, "raman_active": false, "kinetic_energy": "O 84%, P 15%", "motion": "bends P₂O₇ groups"}, {"frequency_cm-1": 404, "symmetry": "Au", "relative_intensity": 1, "raman_active": false, "kinetic_energy": "O 76%", "motion": "bends P₂O₇ groups"}, {"frequency_cm-1": 418, "symmetry": "Ag", "relative_intensity": null, "raman_active": true, "kinetic_energy": "O 80%", "motion": "bends P₂O₇ groups"}, {"frequency_cm-1": 427, "symmetry": "Ag", "relative_intensity": null, "raman_active": true, "kinetic_energy": "O 87%", "motion": "bends P₂O₇ groups"}, {"frequency_cm-1": 459, "symmetry": "Au", "relative_intensity": 2, "raman_active": false, "kinetic_energy": "O 88%", "motion": "bends P₂O₇ groups"}, {"frequency_cm-1": 477, "symmetry": "Au", "relative_intensity": 19, "raman_active": false, "kinetic_energy": "O 71%, P 28%", "motion": "bends P₂O₇ groups"}, {"frequency_cm-1": 484, "symmetry": "Au", "relative_intensity": 24, "raman_active": false, "kinetic_energy": "O 82%, P 16%", "motion": "bends P₂O₇ groups"}, {"frequency_cm-1": 490, "symmetry": "Ag", "relative_intensity": null, "raman_active": true, "kinetic_energy": "O 89%", "motion": "bends P₂O₇ groups"}, {"frequency_cm-1": 507, "symmetry": "Ag", "relative_intensity": null, "raman_active": true, "kinetic_energy": "O 75%, P 24%", "motion": "bends P₂O₇ groups"}, {"frequency_cm-1": 542, "symmetry": "Au", "relative_intensity": 12, "raman_active": false, "kinetic_energy": "O 74%, P 23%", "motion": "bends P₂O₇ groups"}, {"frequency_cm-1": 544, "symmetry": "Ag", "relative_intensity": null, "raman_active": true, "kinetic_energy": "O 71%, P 27%", "motion": "bends P₂O₇ groups"}, {"frequency_cm-1": 564, "symmetry": "Ag", "relative_intensity": null, "raman_active": true, "kinetic_energy": "O 73%, P 26%", "motion": "bends P₂O₇ groups"}, {"frequency_cm-1": 573, "symmetry": "Au", "relative_intensity": 11, "raman_active": false, "kinetic_energy": "O 78%, P 19%", "motion": "bends P₂O₇ groups"}, {"frequency_cm-1": 581, "symmetry": "Au", "relative_intensity": 4, "raman_active": false, "kinetic_energy": "O 74%, P 25%", "motion": "bends P₂O₇ groups"}, {"frequency_cm-1": 584, "symmetry": "Ag", "relative_intensity": null, "raman_active": true, "kinetic_energy": "O 73%, P 24%", "motion": "bends P₂O₇ groups"}, {"frequency_cm-1": 599, "symmetry": "Au", "relative_intensity": 3, "raman_active": false, "kinetic_energy": "O 75%, P 24%", "motion": "bends P₂O₇ groups"}, {"frequency_cm-1": 608, "symmetry": "Ag", "relative_intensity": null, "raman_active": true, "kinetic_energy": "O 74%, P 23%", "motion": "bends P₂O₇ groups"}, {"frequency_cm-1": 708, "symmetry": "Au", "relative_intensity": 10, "raman_active": false, "kinetic_energy": "P 51%, O 49%", "motion": "stretches P–O symmetrically"}, {"frequency_cm-1": 729, "symmetry": "Ag", "relative_intensity": null, "raman_active": true, "kinetic_energy": "O 53%, P 47%", "motion": "stretches P–O symmetrically"}, {"frequency_cm-1": 902, "symmetry": "Au", "relative_intensity": 100, "raman_active": false, "kinetic_energy": "O 78%, P 22%", "motion": "stretches P–O"}, {"frequency_cm-1": 915, "symmetry": "Ag", "relative_intensity": null, "raman_active": true, "kinetic_energy": "O 80%, P 20%", "motion": "stretches P–O"}, {"frequency_cm-1": 982, "symmetry": "Au", "relative_intensity": 45, "raman_active": false, "kinetic_energy": "O 69%, P 31%", "motion": "stretches P–O antisymmetrically"}, {"frequency_cm-1": 1013, "symmetry": "Ag", "relative_intensity": null, "raman_active": true, "kinetic_energy": "O 97%", "motion": "stretches P–O"}, {"frequency_cm-1": 1014, "symmetry": "Au", "relative_intensity": 7, "raman_active": false, "kinetic_energy": "O 93%", "motion": "stretches P–O"}, {"frequency_cm-1": 1039, "symmetry": "Au", "relative_intensity": 23, "raman_active": false, "kinetic_energy": "O 72%, P 28%", "motion": "stretches P–O"}, {"frequency_cm-1": 1040, "symmetry": "Ag", "relative_intensity": null, "raman_active": true, "kinetic_energy": "O 75%, P 25%", "motion": "stretches P–O"}, {"frequency_cm-1": 1054, "symmetry": "Ag", "relative_intensity": null, "raman_active": true, "kinetic_energy": "O 64%, P 36%", "motion": "stretches P–O"}, {"frequency_cm-1": 1081, "symmetry": "Au", "relative_intensity": 87, "raman_active": false, "kinetic_energy": "O 56%, P 44%", "motion": "stretches P–O antisymmetrically"}, {"frequency_cm-1": 1083, "symmetry": "Ag", "relative_intensity": null, "raman_active": true, "kinetic_energy": "O 57%, P 43%", "motion": "stretches P–O antisymmetrically"}, {"frequency_cm-1": 1103, "symmetry": "Ag", "relative_intensity": null, "raman_active": true, "kinetic_energy": "O 57%, P 43%", "motion": "stretches P–O antisymmetrically"}, {"frequency_cm-1": 1120, "symmetry": "Au", "relative_intensity": 76, "raman_active": false, "kinetic_energy": "O 59%, P 41%", "motion": "stretches P–O antisymmetrically"}, {"frequency_cm-1": 1143, "symmetry": "Ag", "relative_intensity": null, "raman_active": true, "kinetic_energy": "O 58%, P 42%", "motion": "stretches P–O antisymmetrically"}, {"frequency_cm-1": 1146, "symmetry": "Au", "relative_intensity": 36, "raman_active": false, "kinetic_energy": "O 59%, P 41%", "motion": "stretches P–O antisymmetrically"}]}, "structure": {"cell": {"a": 6.816, "b": 6.854, "c": 7.269, "alpha": 70.4, "beta": 85.64, "gamma": 73.87}, "sites": [["Zn", "2i", 0.2106, 0.4609, 0.0798], ["Sn", "2i", 0.268, 0.7786, 0.4065], ["P", "2i", 0.1834, 0.3092, 0.7083], ["P", "2i", 0.3653, 0.8359, 0.8269], ["O", "2i", 0.033, 0.28, 0.5862], ["O", "2i", 0.0809, 0.4106, 0.8653], ["O", "2i", 0.2146, 0.834, 0.6846], ["O", "2i", 0.318, 0.0767, 0.8363], ["O", "2i", 0.3329, 0.4303, 0.5905], ["O", "2i", 0.3338, 0.6959, 0.0335], ["O", "2i", 0.413, 0.2179, 0.2352]], "relaxed_in": "r²SCAN", "starting_structure": "a calculated one from the Materials Project"}, "ground_state": {"method": "r²SCAN", "program": "dft", "energy_above_hull_meV_per_atom": 39, "magnetic_order": "none"}, "notes_on_the_results": {"notes": ["The second strongest line, at 1081 cm⁻¹, is 87% as strong as the strongest, so a small error could make them change places.", "The Born charges, as means over directions and each element's atoms, are 2.20 for Zn, 3.01 for Sn, 3.82 for P and −1.84 for O. A line's dipole needn't follow from the mean Born charges, since their principal values run from −3.68 to −0.93 for O.", "The remaining notes are on the crystal's structure and ground state.", "Another structure of this formula, one from the Materials Project in space group P2_1/c, lies 7 meV per atom below the crystal."]}, "run_times": {"this_property": ["r²SCAN DFPT Γ-point phonons, permittivity and Born charges with their ground state (22 atoms, 36 k-points, further k-points of its own for the field's response): 89 s on 16 vCPUs (Intel Xeon)."]}}